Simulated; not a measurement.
{"formula": "MnCo2", "space_group": "I4/mmm", "property": "orbital make-up of the electronic states", "method": {"name": "r²SCAN, with Löwdin's projections of the states", "program": "our DFT code", "known_error": "In our tests on 61 crystals, our DFT code and VASP agreed within 0.05 eV on a centre and 1 point on a share nine times in ten, but another choice of orbitals often changes a share by 10 to 60% of itself, and typically moves a centre by 0.1 eV, or by 0.3 for an early metal's d and 0.7 for a metal's p."}, "notes": ["Our DFT code projects the states on free atoms' orbitals, made orthogonal by Löwdin's method, and our own script averages over energy, so counts and shares are approximate.", "A shell's centre is the mean energy of the middle 80% of its filled states, over all its element's atoms, and its marks are the means around their 10% and 90% points. Its count includes its share of the bonds, so a formally empty shell has one too.", "Energies are from the Fermi level, and states are counted down to −12 eV. A shell may have gaps between its marks, so its centre is a mean and needn't be a level. Weight in a distant band can pull a mark far out, and the centre too.", "Densities of states are of both spins, and are converged to about 5%, except beside narrow peaks and in dips. Those at the Fermi level are averaged over about 0.1 eV, so beside a steep edge they take in its tail.", "The rest of the states lies in shells that aren't named, such as most elements' outer s, or in no orbital, as between the atoms. Most metals' empty p shells aren't projected on, so their neighbours' counts and shares take in part of that weight.", "The remaining notes are on the crystal's structure and ground state.", "r²SCAN puts the magnetic metals Cr, Fe and Co too low in energy beside many of their compounds, so one that has been made can seem unstable, most of all where that element is among its competing phases.", "r²SCAN can give a metal moments that are too large, or that the real one lacks, and can choose the wrong order.", "r²SCAN's large moments on Mn made several metals' volumes over 5% too large in our tests."], "caution": "The crystal's structure or ground state is in some doubt; see the notes after the results.", "values": {"filled_shells": {"Mn 3d": {"electrons_per_atom": 5.8, "centre_eV": -2.19, "lower_mark_eV": -4.4, "upper_mark_eV": -0.9}, "Co 3d": {"electrons_per_atom": 7.7, "centre_eV": -2.76, "lower_mark_eV": -4.7, "upper_mark_eV": -1.1}}, "states_at_the_fermi_level_per_eV_per_atom": 0.34, "mean_states_per_eV_per_atom_in_ranges_from_the_fermi_level": {"−1.5 to 0 eV": 1.18, "−0.3 to 0 eV": 0.45, "0 to 0.3 eV": 0.38, "0 to 1.5 eV": 0.7}, "shares_at_the_fermi_level_percent": {"Co 3d": 63, "Mn 3d": 17, "the rest": 19}, "states_at_the_fermi_level_per_eV_per_atom_of_its_element": {"Mn 3d": 0.17, "Co 3d": 0.32}}, "structure": {"cell": {"a": 2.853, "c": 8.674}, "sites": [["Mn", "2a", 0, 0, 0], ["Co", "4e", 0, 0, 0.3243]], "relaxed_in": "r²SCAN", "starting_structure": "a calculated one from the Alexandria database"}, "ground_state": {"method": "r²SCAN", "program": "our DFT code", "energy_above_hull_meV_per_atom": 13, "magnetic_order": "ferromagnetic"}, "notes_on_the_results": {"notes": ["Within 1.5 eV of the Fermi level the density of states, per eV and atom and averaged over about 0.1 eV, is highest (2.19) at −1.30 eV. It stays above half of that from −2.88 to −0.73 eV, which reaches beyond those 1.5 eV. Within 1.5 eV of the Fermi level it is lowest (0.33) at +0.05 eV.", "The remaining notes are on the crystal's structure and ground state.", "The crystal's relaxation moved far from the starting structure.", "The crystal's relaxation began in space group Immm with 3 atoms in the primitive cell, and ended within 0.03 Å of the higher symmetry of space group I4/mmm.", "The crystal lies 13 meV per atom above another structure of this formula, one from our own calculations in space group Cmmm."]}, "run_times": {"this_property": ["Our DFT code, r²SCAN single point with density of states (3 atoms, 13×13×13 k-mesh, 24×24×24 k-mesh for the density of states, spin-polarised): 18 s on 16 vCPUs (AMD EPYC)."]}}